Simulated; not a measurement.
{"formula": "Ba2LaBiO6", "space_group": "P2_1/c", "property": "band gap under pressure", "method": {"name": "r²SCAN, from cells of slightly less and more volume with the shape and atoms relaxed, at 0 K", "program": "dft", "known_error": "In our tests of r²SCAN on nine mostly stiff crystals without moments, the gap's dE/d ln V was on average 1.0 eV from the measured one and its dE/dP 7 meV per GPa, though a soft crystal's error per GPa can be many times that."}, "notes": ["The slopes leave out spin–orbit coupling, which can change them.", "The remaining notes are on the crystal's structure and ground state.", "The gap in r²SCAN is typically 20 to 30% too narrow, by our tests."], "caution": "Some of these results are doubtful; see the notes after them.", "structure": {"cell": {"a": 6.24, "b": 6.22, "c": 10.739, "beta": 125.11}, "sites": [["Ba", "4e", 0.2582, 0.0198, 0.7514], ["La", "2a", 0, 0, 0], ["Bi", "2d", 0.5, 0, 0.5], ["O", "4e", 0.1924, 0.0138, 0.2655], ["O", "4e", 0.2808, 0.7128, 0.039], ["O", "4e", 0.3314, 0.2379, 0.0401]], "relaxed_in": "r²SCAN", "starting_structure": "a calculated one from the Alexandria database"}, "values": {"gap_slope_with_pressure_meV_per_GPa": null, "gap_slope_with_log_volume_eV": null, "least_direct_gap_slope_with_log_volume_eV": -6.78, "hydrostatic_bulk_modulus_GPa": 115}, "ground_state": {"method": "r²SCAN", "program": "dft", "energy_above_hull_meV_per_atom": 0, "band_gap_eV": 2.66, "band_gap_with_spin_orbit_eV": 2.61, "magnetic_order": "none"}, "notes_on_the_results": {"notes": ["With 2% less and more volume (steps of 0.02 in ln V), and the shape and atoms relaxed, the pressure changes by +2.40 and −2.20 GPa, which is a bulk modulus of 115 GPa. Each 1% of volume changes a by 0.27%, b by 0.37% and c by 0.33%, and the angles too.", "The r²SCAN gap changes by +81 meV when squeezed and by −95 meV when stretched. Those make no single slope, as the top of the valence bands moves to another k-point when stretched. The squeezed side alone gives a dE/d ln V of −4.03 eV and the stretched side −4.73, and neither counts as a result.", "The least direct gap changes by +136 meV when squeezed and by −135 meV when stretched, so its dE/d ln V is −6.78 eV and its dE/dP is 59.0 meV per GPa."]}, "run_times": {"this_property": ["r²SCAN relaxation in a fixed cell, 7 runs (20 atoms, 120 k-points): from 9 s (1 step) to 63 s (4 steps) on 16 vCPUs, summing to 3.8 min.", "r²SCAN single point with band energies, 3 runs (20 atoms, 36 k-points, bands at 50 k-points): 12 to 18 s each on 16 vCPUs (Intel Xeon), summing to 44 s.", "Together these used 72 vCPU-minutes."]}}